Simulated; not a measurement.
{"formula": "AsO2", "space_group": "Pnma", "property": "point defect", "of": {"defect": "F on O's site", "site": ["O", "4c", 0.4069, 0.25, 0.4434]}, "method": {"name": "r²SCAN+rVV10 supercell at one k-point, searched from several starting structures in PBEsol, corrected for its size, and set against HSE06's band edges", "program": "VASP 6.6.1, with our DFT code for the band edges and the permittivity, and pydefect 0.10.1 for the correction", "known_error": "Twenty donors' levels were 0.15 eV from measured ones on average, but the seven deeper than 0.1 eV were 0.4 off and the worst 1.4; formation energies were 0.5 eV off for Schottky and Frenkel pairs, nearly all in halides, and a like calculation of neutral oxygen vacancies was 0.8 eV off."}, "notes": ["Charges from +1 to −1 were calculated, in a supercell of 96 atoms whose images lie 11.1 Å apart. There, at one mean-value k-point, away from Γ, VASP relaxed 13 defect structures with PBEsol, and then, with r²SCAN+rVV10, the best at each charge that the defect held. A relaxation stops, often at its first step in the second functional, once it is predicted to gain under 4 meV more in the first or 8 meV in the second, and that gain is counted. One that runs out of steps may have up to 50 meV left. The size correction (after Kumagai and Oba) uses a static permittivity of 5.6 to 14.2 by axis. Of three sites it is on the one that is lowest at a charge of +1, by 0.03 and 0.16 eV in PBEsol. Its other charges were started only there, and on another site its levels may differ.", "The remaining notes are on the crystal's structure and ground state.", "The gap in r²SCAN+rVV10 is typically 20 to 30% too narrow, by our tests."], "caution": "Some of these results are doubtful; see the notes after them.", "values": {"host_band_gap_eV": 5.53, "stable_charges": [1, -1], "further_charges_may_be_stable": true, "transition_levels": [{"charges": "+1/-1", "above_valence_band_eV": 2.72, "below_conduction_band_eV": 2.81}], "formation_energy_with_fermi_level_at_valence_band_top_eV": {"+1": -1.77, "-1": 3.67}, "formation_energy_with_fermi_level_in_mid_gap_eV": 0.91, "growth_for_these_energies": {"favours_the_defect": "most", "chemical_potentials_from_elements_at_0_K_eV": {"F": -2.53, "O": -1.14}, "in_equilibrium_with": ["solid AsOF from Alexandria"]}}, "structure": {"cell": {"a": 8.458, "b": 5.242, "c": 7.251}, "sites": [["As", "4c", 0.0722, 0.25, 0.1731], ["As", "4c", 0.2665, 0.25, 0.8044], ["O", "4c", 0.2495, 0.25, 0.0555], ["O", "4c", 0.4069, 0.25, 0.4434], ["O", "8d", 0.0846, 0.5045, 0.321]], "relaxed_in": "r²SCAN+rVV10", "starting_structure": "a measured one from the Crystallography Open Database"}, "ground_state": {"method": "r²SCAN+rVV10", "program": "our DFT code", "energy_above_hull_meV_per_atom": 0, "magnetic_order": "none"}, "notes_on_the_results": {"notes": ["Aligned by the mean electrostatic potential, HSE06's valence-band top lies 0.57 eV below r²SCAN+rVV10's, and its conduction-band bottom 0.52 eV above r²SCAN+rVV10's, whose gap is 4.45 eV with the supercell's settings. Unless it is said below, a deep level stays put while those edges move, so its depth changes by that edge's shift.", "The level (+1/−1) takes more than one electron at once, but there the charge 0 lies 0.03 eV higher with its hole self-trapped (and its self-interaction taken out), so near that a negative U isn't shown.", "At a charge of +1, it has 1 As at 1.72 Å, where O had 1 As at 1.63 Å, and lies 0.3 Å off the site. At a charge of −1, it has 1 As at 1.94 Å, where O had 1 As at 1.63 Å (of which 1 As is now 2.71 Å away), and lies 1.1 Å off the site.", "The following capture's numbers are only for information, and aren't settled, since one of its two states is never stable. At a charge of 0 the defect can capture an electron from the conduction-band bottom, which frees 2.84 eV. The atoms then move, by 7.8 amu^½ Å in mass-weighted distance, and give 1.63 eV to phonons, so the emission peaks at 1.22 eV. Of that relaxation, 0.31 eV is the correction for the cell's size, mostly for the ions' polarisation beyond it. The motion and its forces are only those within the cell. By the forces that set off that motion, the phonons' mean energy is 54 meV, and so the Huang–Rhys factor is 30. That makes the band 0.70 eV wide at half its height in the cold, and 0.79 eV at 300 K. The two states' parabolas cross 0.23 eV up, which is the classical barrier to capture without light. Any error in HSE06's gap passes into these energies. This capture is at the level (0/−1), 2.69 eV above the valence-band top and 2.84 eV below the conduction-band bottom. That isn't among the levels above, since the state at a charge of 0 misses being stable by 0.03 eV where it comes nearest. In that state the hole traps itself. 33% of its orbital is on one As, with 22% on one F and 34% in all on three O nearby. The As's 3 bonds to O, of 1.79 to 1.83 Å, change by between −0.03 and +0.01 Å. A bond forms between one As and one F, which close from 2.71 to 1.96 Å. A bond breaks between one As and one F, which part from 1.94 to 3.10 Å.", "With the Fermi level at the valence-band top, the formation energy is 0.98 eV at a charge of 0. By these runs that charge is never stable.", "F₂ and O₂ are taken as no richer than at 1000 K and 1 bar, and all else is at 0 K. With the Fermi level less than 1.77 eV above the valence-band top, or less than 1.86 eV below the conduction-band bottom, its energy is below zero, so it would form until it had pushed the Fermi level back.", "Only the nearest neighbours are listed, so longer bonds may be left out. HSE06 often makes so wide a gap too narrow, by a few tenths of an eV or, in the widest, by over 2 eV, so levels may lie further from one edge or both than is given, and one just inside the true gap may be missed. The edges' error also passes into the formation energies of charged states, and of those with a shallow or localised carrier.", "The remaining notes are on the crystal's structure and ground state.", "Only estimates put some other structures of this formula higher, so one may still be lower. They rest partly on a stored DFT result in ABINIT's r²SCAN, shifted by a fit to the scale of our DFT code's r²SCAN+rVV10, and partly on structures that a learned potential relaxed, and DFT didn't."]}, "run_times": {"this_property": ["Our DFT code, r²SCAN single point, 2 runs (24 atoms): 12 s (36 k-points) and 29 s (120 k-points) on 4 vCPUs (AMD EPYC).", "Our DFT code, r²SCAN single point with band energies, 3 runs (24 atoms, 36 k-points): from 8 s (bands at 27 k-points) to 12 s (bands at 66 k-points) on 16 vCPUs (AMD EPYC), summing to 31 s.", "Our DFT code, r²SCAN single point with band energies (24 atoms, 64 k-points, bands at 4 k-points): 18 s on 4 vCPUs (AMD EPYC).", "Our DFT code, HSE06 single point with band energies (24 atoms, 24 k-points, bands at 4 k-points): 97 s on 16 vCPUs (AMD EPYC).", "Our DFT code, r²SCAN DFPT Γ-point phonons, permittivity and Born charges with their ground state (24 atoms, 36 k-points, further k-points of its own for the field's response): 63 s on 16 vCPUs (AMD EPYC).", "pydefect, finite-size charge corrections, 23 runs: 2 to 5 s each on 4 vCPUs (AMD EPYC), summing to 70 s.", "Its runs, timed or not, include those on the perfect crystal, and any on an element, but not those behind its hull of competing phases."]}}